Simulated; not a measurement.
{"film": "amorphous Ga–Zn oxide (Ga:Zn = 2:1)", "defect": "one added Cl", "series": "Added Cl atoms in amorphous Ga–Zn oxide (Ga:Zn = 2:1), from site to site", "method": "Plane-wave PAW DFT in our DFT code, at the one k-point (¼, ¼, ¼) and at the film's own fixed lattice. r²SCAN found the structures, with the middle of a smooth cutoff at 330 eV in the searches and then at 540 eV. HSE06, DD-PBE0 and HISS are single points at those structures, at 510 eV. DD-PBE0 has 1/ε∞ = 0.313 of exact exchange, by the film's calculated ε∞, and HISS is a double range-separated hybrid. An even number of electrons was relaxed without spin, and then tested for a lower magnetic state in r²SCAN, but not in the hybrids. \"HSE06, relaxed\" is no single point, but has each structure converged again in HSE06. At each charge DFT relaxed starting structures about the site. Where a first round of those gave a form of the wanted sort, with an even number of electrons, a learned potential proposed more. The lowest form of that sort was taken, which needn't be the lowest in the cell. Where hops were searched, it then settled, step by step, into any lower minimum that it reaches with its charge kept, either over less than 0.2 eV or, if that minimum is no hop away, by a way no higher than its lowest hop. The film wasn't annealed about it. Only the ion Cl⁻ was searched, between the film's atoms or in the place of an O that it pushes out. The first starts lay within about 3.5 Å of the chosen O, and were followed wherever they relaxed to. A formation energy has the Fermi level at the same method's conduction edge, counts Cl from ½Cl₂ at rest, and has Kumagai and Oba's correction for a charge's images. The edges are from a 2×2×2 mesh through Γ. Electrons that spread over more than a quarter of the atoms are the band's, and give no value. Atoms' charges and spins, lengths and harmonic wavenumbers are r²SCAN's, the last with all but the defect's own atoms held. A free energy adds the ideal gases, those atoms' modes and an O₂'s spin states, less the chosen O's three modes for each O of the film that those atoms include or replace, and no other change in the film's vibrations or edges. To see whether the glass itself had relaxed, each of r²SCAN's forms was undone and relaxed, which can miss a gain. A form one hop away wasn't, and may include one. It's the end of a hop that was recorded, and others may end lower. In, Ga and Zn count as bonded to O, F or N within 2.65, 2.35 and 2.5 Å, and to Cl within 0.35 more. Two anions are bonded within 2.1 Å, or 2.3 with Cl. A metal's count of O leaves out an added O₂. Its bond to O is broken or made if it passes that length by 0.15 Å on both sides. Coordinates are in Å from the middle of the defect's anions, or from the O that has most of a lone hole, as are a form's distances to the chosen site and to other forms. The film's change leaves out any atom that is added or taken out, with its bonds.", "film's_making": "The film is modelled by 8 cubic, periodic and stoichiometric cells of 168 atoms, with no surface and no hydrogen of their own. A learned potential cooled each from a melt, at 10 K/ps from 1,900 to 700 K, at no pressure. r²SCAN relaxed the cells to zero pressure, though a cube keeps a shear stress of about 1 GPa, and aged them: it put a vacancy (neutral, and +2) or a proton at each O, or a hydride beside each metal atom, relaxed, undid that and relaxed again, and kept any form that was over 0.04 eV lower with no O–O or metal–metal bond. A wider search can still find lower ones. A sputtered or ALD film isn't made so, and its structure may differ.", "known_errors": "At 30 sites of ten such defects in three compositions, r²SCAN's search was repeated with up to twice the starts and other random shakes. Of their 55 forms, 51 kept their energy within 0.05 eV. The other four differed by 0.3 to 0.5 eV (20 to 35% of r²SCAN's mean gap), two each way, so a search can miss a lower form. In cells four times as large, relaxed again in r²SCAN at the lower cutoff and with no new search, 55 formation energies moved by 0.13 eV, and 39 levels by 0.12 (root mean squares; both about 9% of that gap). Those of charged added O, of two holes and of two trapped electrons moved by up to 0.5. At the same structures, 16 r²SCAN levels differed in VASP by 0.04 eV, and 47 formation energies by 0.08 (root mean squares; 3 and 6% of that gap).", "lab_check": "No energy or level of this defect in an amorphous film was compared with a measurement, so those and their trends with composition are unchecked. In crystals, the enthalpies of making ZnCl₂, GaCl₃ and InCl₃ from their metals' oxides and Cl₂, with O₂ given off, were compared with measured ones, at 298 K and with r²SCAN's harmonic modes. HSE06's were 0.06 eV off for each Cl (a root mean square; 25% of these small enthalpies), within our bar of 0.2 eV, r²SCAN's 28%, DD-PBE0's 24% and HISS's 9%. HSE06's changes between metals were off by 12% of the measured changes, within our bar of 50%. None has dispersion, which would lower these open crystals, so errors may cancel there. HSE06's gap of amorphous InGaZnO₄ is 21% under measured ones, and DD-PBE0's and HISS's are 8 to 9% over.", "cell": {"atoms": "Ga48 Zn24 O96", "side_Å": 12.8, "film's_density_g/cm³": 5.08}, "site": "cell 4, site 104, an O that was chosen at random, apart from its cell's others", "cell's_gap_eV": {"r²SCAN": 1.93, "HSE06": 3.16, "DD-PBE0": 4.5, "HISS": 4.12, "HSE06, relaxed": 3.23}, "calculated_static_permittivity_in_the_correction": 10.4, "charges": [{"charge": "−1", "starting_structures": "45", "it_is": "a chloride ion", "its_anions": [{"atom": "Cl", "its_metals_(and_how_many_O_each_has)": "Zn at 2.28 Å (3 O), Zn at 2.71 Å (4 O), Zn at 2.82 Å (4 O)", "Bader_charge_e": -0.67}], "from_the_chosen_site_Å": 4.98, "film's_change": {"furthest_move": "Zn by 0.76 Å", "move_over_0.5_Å": "1 Zn and 1 O", "bonds_broken": "1 Zn–O"}, "atoms_within_3.5_Å_xyz": "Cl 0.00 0.00 0.00; Zn -1.35 -0.46 1.77; Zn 1.55 -1.90 -1.16; Ga -1.53 -0.92 -2.05; Zn 1.84 -1.10 1.83; O 2.71 -1.00 0.11; O 0.22 -0.20 2.88; O -2.04 0.82 -1.95; O 0.12 -1.56 -2.52; O -1.12 2.75 0.23; O -2.19 -2.06 -0.79; Zn -2.63 1.68 -0.28; O 2.22 1.13 -1.96; O -3.09 0.23 1.10; Ga -1.14 -3.21 0.23; O 0.67 -3.39 -0.10; Ga 3.38 0.44 -0.76", "its_own_atoms'_wavenumbers_cm⁻¹": [274, 204, 161], "formation_energy_eV": {"r²SCAN": -1.38, "HSE06": -1.34, "DD-PBE0": -2.0, "HISS": -1.93, "HSE06, relaxed": -1.38}, "of_which_the_images'_correction_in_r²SCAN_eV": 0.16, "to_add_for_a_free_energy_eV": {"against": "1 bar of Cl₂", "100 °C": 0.35}}], "notes": ["At charge −1, this is the form into which it settled while its hops were searched, 0.55 eV under the first search's lowest in r²SCAN."], "note_on_the_runs": "A run of rough relaxations has up to four, with the time of all and the steps of the longest.", "run_times": ["rough r²SCAN relaxations of a search, in our DFT code, 14 runs (168 to 169 atoms): 145 to 1,255 s each on 4 vCPUs (AMD EPYC, AMD EPYC 9755, Intel Xeon).", "relaxations with a learned potential, and not DFT (169 atoms): 6 s on one shared H100.", "r²SCAN relaxation and single point, in our DFT code, 2 runs (169 atoms): 195 to 209 s each on 8 vCPUs (AMD EPYC, AMD EPYC 9755).", "single points in HSE06, DD-PBE0, HISS, with the search for lower states, in our DFT code, 2 runs (169 atoms): 39 to 50 s each on one H100.", "HSE06 relaxation and single point, in our DFT code, 2 runs (169 atoms): 21 s each on one H100.", "r²SCAN force constants by finite differences, in our DFT code, 3 runs (168 to 169 atoms): 155 to 481 s each on 8 vCPUs (AMD EPYC, AMD EPYC 9755, Intel Xeon).", "the molecule Cl₂ in each method, with its modes, in our DFT code (2 atoms): 270 s on 8 vCPUs (Intel Xeon).", "rough r²SCAN relaxations of a search, in our DFT code (168 atoms): 7 s on one H200.", "r²SCAN relaxation and single point, in our DFT code (168 atoms): 10 s on one H200.", "single points in HSE06, DD-PBE0, HISS, with the search for lower states, in our DFT code (168 atoms): 38 s on one H200.", "HSE06 relaxation and single point, in our DFT code (168 atoms): 18 s on one H200.", "single points in r²SCAN, HSE06, DD-PBE0, HISS, with the search for lower states, in our DFT code (168 atoms): 110 s on one H200.", "single points in HSE06, with the search for lower states, in our DFT code (168 atoms): 33 s on one H200."]}